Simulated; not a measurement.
{"formula": "Y2Ag3ZnAl4", "space_group": "P-4m2", "property": "orbital make-up of the electronic states", "method": {"name": "r²SCAN, with Löwdin's projections of the states", "program": "our DFT code", "known_error": "In our tests on 61 crystals, our DFT code and VASP agreed within 0.05 eV on a centre and 1 point on a share nine times in ten, but another choice of orbitals often changes a share by 10 to 60% of itself, and typically moves a centre by 0.1 eV, or by 0.3 for an early metal's d and 0.7 for a metal's p."}, "notes": ["Our DFT code projects the states on free atoms' orbitals, made orthogonal by Löwdin's method, and our own script averages over energy, so counts and shares are approximate.", "A shell's centre is the mean energy of the middle 80% of its filled states, over all its element's atoms, and its marks are the means around their 10% and 90% points. Its count includes its share of the bonds, so a formally empty shell has one too.", "In our tests against measurement (in arXiv:1505.05245 and arXiv:2007.11150), r²SCAN put the d states of Zn and Cd 1.6 to 3.2 eV too high.", "Energies are from the Fermi level, and states are counted down to −12 eV, or −17 for Y 4d, Zn 3d and Al 3p. A shell may have gaps between its marks, so its centre is a mean and needn't be a level. Weight in a distant band can pull a mark far out, and the centre too.", "Densities of states are of both spins, and are converged to about 5%, except beside narrow peaks and in dips. Those at the Fermi level are averaged over about 0.1 eV, so beside a steep edge they take in its tail.", "The rest of the states lies in shells that aren't named, such as most elements' outer s, or in no orbital, as between the atoms. Most metals' empty p shells aren't projected on, so their neighbours' counts and shares take in part of that weight.", "The d shell of Y is wide enough to take in part of the neighbours' states, so its weight in the filled states and at the Fermi level can be too high."], "values": {"filled_shells": {"Y 4d": {"electrons_per_atom": 2.1, "centre_eV": -1.95, "lower_mark_eV": -6.1, "upper_mark_eV": -0.2}, "Ag 4d": {"electrons_per_atom": 9.7, "centre_eV": -5.81, "lower_mark_eV": -6.5, "upper_mark_eV": -4.8}, "Zn 3d": {"electrons_per_atom": 9.9, "centre_eV": -7.54, "lower_mark_eV": -7.8, "upper_mark_eV": -7.1}, "Al 3p": {"electrons_per_atom": 2.6, "centre_eV": -2.77, "lower_mark_eV": -6.7, "upper_mark_eV": -0.5}}, "states_at_the_fermi_level_per_eV_per_atom": 0.4, "mean_states_per_eV_per_atom_in_ranges_from_the_fermi_level": {"−1.5 to 0 eV": 0.51, "−0.3 to 0 eV": 0.45, "0 to 0.3 eV": 0.38, "0 to 1.5 eV": 0.3}, "shares_at_the_fermi_level_percent": {"Y 4d": 42, "Al 3p": 39, "Ag 4d": 5, "the rest": 14}, "states_at_the_fermi_level_per_eV_per_atom_of_its_element": {"Y 4d": 0.84, "Ag 4d": 0.065, "Zn 3d": 0.013, "Al 3p": 0.39}}, "structure": {"cell": {"a": 4.248, "c": 10.803}, "sites": [["Y", "2g", 0, 0.5, 0.246], ["Ag", "1a", 0, 0, 0], ["Ag", "2g", 0, 0.5, 0.6374], ["Zn", "1b", 0.5, 0.5, 0], ["Al", "1c", 0.5, 0.5, 0.5], ["Al", "1d", 0, 0, 0.5], ["Al", "2g", 0, 0.5, 0.8666]], "relaxed_in": "r²SCAN", "starting_structure": "a calculated one from the Alexandria database"}, "ground_state": {"method": "r²SCAN", "program": "our DFT code", "energy_above_hull_meV_per_atom": 52, "magnetic_order": "none"}, "notes_on_the_results": {"notes": ["Within 1.5 eV of the Fermi level the density of states, per eV and atom and averaged over about 0.1 eV, is highest (0.59) at −0.80 eV. It stays above half of that from −2.33 to +0.88 eV, which reaches beyond those 1.5 eV. Within 1.5 eV of the Fermi level it is lowest (0.20) at +1.15 eV."]}, "run_times": {"this_property": ["Our DFT code, r²SCAN single point with density of states (10 atoms, 324 k-points, 1,536-point k-mesh for the density of states): 25 s on 16 vCPUs (AMD EPYC)."]}}